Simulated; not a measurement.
{"series": "Core levels after adsorption of ZrCl4 on hydroxylated SiO₂", "what_changes": "its form and face", "about": "These values are gathered from the members' own records, and the series may have further members that aren't given here. A pair of members is compared in the methods that have both. The methods disagree on it if two put it in opposite orders, each by more than any stated margin, and it's otherwise too close to tell if one is within that margin. Signs are counted likewise. A percentage is null where the mean size is within the margin. Agreement between methods doesn't show that they're right.", "quantities": [{"quantity": "Zr 3d5/2 binding energy from the clean face's vacuum level, in eV", "methods_and_checks": ["Plane-wave PAW DFT in VASP 6.6.1, as the difference of total energies with and without a core hole, corrected on a surface for the hole's periodic images. Each functional takes the same structure, which r²SCAN+rVV10 in our DFT code relaxed, mostly from a learned potential's proposal. Each element's binding energies are tied to one measured line, so the functionals' agreement on their size shows little, and it's their changes between members that test them. The runs have a frozen core, and on our test molecules r²SCAN's 2p shifts of Al, Si, P and S were on average 6 to 7% larger than all-electron PySCF's, by up to 0.6 eV, and some metals' were off by as large a share or more. A small shift whose initial- and final-state parts nearly cancel can be off by a larger one. A member with unlike atoms of an element gives the sort that its note names. Unless the quantity names an element, that atom can be of another element from one member to the next, as the one that binds comes first. Outside metals each face has its own zero, its vacuum level, so a change of binding energy between faces includes that of their potentials, and spectra wouldn't show it as it stands. Members can differ in their site and coverage, and their own records have the known errors."], "members": [{"member": "α-quartz SiO₂(0001) with 9.7 geminal silanols per nm²", "note": "3d5/2 of Zr in ZrCl4, bonded to 4 Cl, and to 2 O of the surface; its sort is unchecked against measurements", "r²SCAN": 188.08, "HSE06": 188.1, "PBEsol": 187.62}, {"member": "α-quartz SiO₂(10-10) with 7.6 vicinal silanols per nm²", "note": "3d5/2 of Zr in ZrCl4, bonded to 4 Cl, and to O of the surface; its sort is unchecked against measurements", "r²SCAN": 188.44, "HSE06": 188.44, "PBEsol": 187.99}, {"member": "α-cristobalite SiO₂(101) with 4.9 single silanols per nm²", "note": "3d5/2 of Zr in ZrCl4, bonded to 4 Cl, and to 2 O of the surface; its own record has a doubt; its sort is unchecked against measurements", "r²SCAN": 188.15, "HSE06": 188.18, "PBEsol": 187.7}, {"member": "amorphous SiO₂ with 4.1 OH per nm²", "note": "3d5/2 of Zr in ZrCl4, bonded to 4 Cl, and to 2 O of the surface; its sort is unchecked against measurements", "r²SCAN": 188.18, "HSE06": 188.2, "PBEsol": 187.71}], "agreement": {"margin": 0.1, "all methods": {"on_each_member's_sign": {"agree": 4, "disagree": 0}, "on_each_pair's_order": {"agree": 3, "disagree": 0, "too_close_to_tell": 3}}, "HSE06 against r²SCAN": {"on_each_member's_sign": {"agree": 4, "disagree": 0}, "on_each_pair's_order": {"agree": 3, "disagree": 0, "too_close_to_tell": 3}, "mean_difference": 0.0175, "mean_absolute_difference_as_percent_of_the_mean_size": 0.0, "mean_absolute_difference_in_changes_between_members_as_percent_of_their_mean_size": 8.1}, "PBEsol against r²SCAN": {"on_each_member's_sign": {"agree": 4, "disagree": 0}, "on_each_pair's_order": {"agree": 3, "disagree": 0, "too_close_to_tell": 3}, "mean_difference": -0.458, "mean_absolute_difference_as_percent_of_the_mean_size": 0.2, "mean_absolute_difference_in_changes_between_members_as_percent_of_their_mean_size": 6.3}}}, {"quantity": "shift from free ZrCl4's Zr bonded to 4 Cl, in eV", "methods_and_checks": ["Plane-wave PAW DFT in VASP 6.6.1, as the difference of total energies with and without a core hole, corrected on a surface for the hole's periodic images. Each functional takes the same structure, which r²SCAN+rVV10 in our DFT code relaxed, mostly from a learned potential's proposal. Each element's binding energies are tied to one measured line, so the functionals' agreement on their size shows little, and it's their changes between members that test them. The runs have a frozen core, and on our test molecules r²SCAN's 2p shifts of Al, Si, P and S were on average 6 to 7% larger than all-electron PySCF's, by up to 0.6 eV, and some metals' were off by as large a share or more. A small shift whose initial- and final-state parts nearly cancel can be off by a larger one. A member with unlike atoms of an element gives the sort that its note names. Unless the quantity names an element, that atom can be of another element from one member to the next, as the one that binds comes first. Outside metals each face has its own zero, its vacuum level, so a change of binding energy between faces includes that of their potentials, and spectra wouldn't show it as it stands. Members can differ in their site and coverage, and their own records have the known errors."], "members": [{"member": "α-quartz SiO₂(0001) with 9.7 geminal silanols per nm²", "note": "3d5/2 of Zr in ZrCl4, bonded to 4 Cl, and to 2 O of the surface; counted from free ZrCl4's Zr bonded to 4 Cl; its sort is unchecked against measurements", "r²SCAN": -1.27, "HSE06": -1.25, "PBEsol": -1.34}, {"member": "α-quartz SiO₂(10-10) with 7.6 vicinal silanols per nm²", "note": "3d5/2 of Zr in ZrCl4, bonded to 4 Cl, and to O of the surface; counted from free ZrCl4's Zr bonded to 4 Cl; its sort is unchecked against measurements", "r²SCAN": -0.91, "HSE06": -0.91, "PBEsol": -0.96}, {"member": "α-cristobalite SiO₂(101) with 4.9 single silanols per nm²", "note": "3d5/2 of Zr in ZrCl4, bonded to 4 Cl, and to 2 O of the surface; counted from free ZrCl4's Zr bonded to 4 Cl; its own record has a doubt; its sort is unchecked against measurements", "r²SCAN": -1.2, "HSE06": -1.17, "PBEsol": -1.26}, {"member": "amorphous SiO₂ with 4.1 OH per nm²", "note": "3d5/2 of Zr in ZrCl4, bonded to 4 Cl, and to 2 O of the surface; counted from free ZrCl4's Zr bonded to 4 Cl; its sort is unchecked against measurements", "r²SCAN": -1.17, "HSE06": -1.16, "PBEsol": -1.25}], "agreement": {"margin": 0.1, "all methods": {"on_each_member's_sign": {"agree": 4, "disagree": 0}, "on_each_pair's_order": {"agree": 3, "disagree": 0, "too_close_to_tell": 3}}, "HSE06 against r²SCAN": {"on_each_member's_sign": {"agree": 4, "disagree": 0}, "on_each_pair's_order": {"agree": 3, "disagree": 0, "too_close_to_tell": 3}, "mean_difference": 0.015, "mean_absolute_difference_as_percent_of_the_mean_size": 1.3, "mean_absolute_difference_in_changes_between_members_as_percent_of_their_mean_size": 9.0}, "PBEsol against r²SCAN": {"on_each_member's_sign": {"agree": 4, "disagree": 0}, "on_each_pair's_order": {"agree": 3, "disagree": 0, "too_close_to_tell": 3}, "mean_difference": -0.065, "mean_absolute_difference_as_percent_of_the_mean_size": 5.7, "mean_absolute_difference_in_changes_between_members_as_percent_of_their_mean_size": 9.0}}}, {"quantity": "Cl 2p3/2 binding energy from the clean face's vacuum level, in eV", "methods_and_checks": ["Plane-wave PAW DFT in VASP 6.6.1, as the difference of total energies with and without a core hole, corrected on a surface for the hole's periodic images. Each functional takes the same structure, which r²SCAN+rVV10 in our DFT code relaxed, mostly from a learned potential's proposal. Each element's binding energies are tied to one measured line, so the functionals' agreement on their size shows little, and it's their changes between members that test them. The runs have a frozen core, and on our test molecules r²SCAN's 2p shifts of Al, Si, P and S were on average 6 to 7% larger than all-electron PySCF's, by up to 0.6 eV, and some metals' were off by as large a share or more. A small shift whose initial- and final-state parts nearly cancel can be off by a larger one. A member with unlike atoms of an element gives the sort that its note names. Unless the quantity names an element, that atom can be of another element from one member to the next, as the one that binds comes first. Outside metals each face has its own zero, its vacuum level, so a change of binding energy between faces includes that of their potentials, and spectra wouldn't show it as it stands. Members can differ in their site and coverage, and their own records have the known errors."], "members": [{"member": "α-quartz SiO₂(0001) with 9.7 geminal silanols per nm²", "note": "2p3/2 of Cl in ZrCl4, bonded to Zr; its sort is unchecked against measurements", "r²SCAN": 204.17, "HSE06": 204.19, "PBEsol": 204.18}, {"member": "α-quartz SiO₂(10-10) with 7.6 vicinal silanols per nm²", "note": "2p3/2 of Cl in ZrCl4, bonded to Zr; its sort is unchecked against measurements", "r²SCAN": 204.76, "HSE06": 204.76, "PBEsol": 204.74}, {"member": "α-cristobalite SiO₂(101) with 4.9 single silanols per nm²", "note": "2p3/2 of Cl in ZrCl4, bonded to Zr; its own record has a doubt; its sort is unchecked against measurements", "r²SCAN": 204.05, "HSE06": 204.06, "PBEsol": 204.07}, {"member": "amorphous SiO₂ with 4.1 OH per nm²", "note": "2p3/2 of Cl in ZrCl4, bonded to Zr; its sort is unchecked against measurements", "r²SCAN": 204.09, "HSE06": 204.1, "PBEsol": 204.09}], "agreement": {"margin": 0.1, "all methods": {"on_each_member's_sign": {"agree": 4, "disagree": 0}, "on_each_pair's_order": {"agree": 4, "disagree": 0, "too_close_to_tell": 2}}, "HSE06 against r²SCAN": {"on_each_member's_sign": {"agree": 4, "disagree": 0}, "on_each_pair's_order": {"agree": 4, "disagree": 0, "too_close_to_tell": 2}, "mean_difference": 0.01, "mean_absolute_difference_as_percent_of_the_mean_size": 0.0, "mean_absolute_difference_in_changes_between_members_as_percent_of_their_mean_size": 2.7}, "PBEsol against r²SCAN": {"on_each_member's_sign": {"agree": 4, "disagree": 0}, "on_each_pair's_order": {"agree": 4, "disagree": 0, "too_close_to_tell": 2}, "mean_difference": 0.0025, "mean_absolute_difference_as_percent_of_the_mean_size": 0.0, "mean_absolute_difference_in_changes_between_members_as_percent_of_their_mean_size": 5.9}}}, {"quantity": "shift from free ZrCl4's Cl bonded to Zr, in eV", "methods_and_checks": ["Plane-wave PAW DFT in VASP 6.6.1, as the difference of total energies with and without a core hole, corrected on a surface for the hole's periodic images. Each functional takes the same structure, which r²SCAN+rVV10 in our DFT code relaxed, mostly from a learned potential's proposal. Each element's binding energies are tied to one measured line, so the functionals' agreement on their size shows little, and it's their changes between members that test them. The runs have a frozen core, and on our test molecules r²SCAN's 2p shifts of Al, Si, P and S were on average 6 to 7% larger than all-electron PySCF's, by up to 0.6 eV, and some metals' were off by as large a share or more. A small shift whose initial- and final-state parts nearly cancel can be off by a larger one. A member with unlike atoms of an element gives the sort that its note names. Unless the quantity names an element, that atom can be of another element from one member to the next, as the one that binds comes first. Outside metals each face has its own zero, its vacuum level, so a change of binding energy between faces includes that of their potentials, and spectra wouldn't show it as it stands. Members can differ in their site and coverage, and their own records have the known errors."], "members": [{"member": "α-quartz SiO₂(0001) with 9.7 geminal silanols per nm²", "note": "2p3/2 of Cl in ZrCl4, bonded to Zr; counted from free ZrCl4's Cl bonded to Zr; its sort is unchecked against measurements", "r²SCAN": -1.82, "HSE06": -1.83, "PBEsol": -1.83}, {"member": "α-quartz SiO₂(10-10) with 7.6 vicinal silanols per nm²", "note": "2p3/2 of Cl in ZrCl4, bonded to Zr; counted from free ZrCl4's Cl bonded to Zr; its sort is unchecked against measurements", "r²SCAN": -1.24, "HSE06": -1.26, "PBEsol": -1.27}, {"member": "α-cristobalite SiO₂(101) with 4.9 single silanols per nm²", "note": "2p3/2 of Cl in ZrCl4, bonded to Zr; counted from free ZrCl4's Cl bonded to Zr; its own record has a doubt; its sort is unchecked against measurements", "r²SCAN": -1.95, "HSE06": -1.96, "PBEsol": -1.94}, {"member": "amorphous SiO₂ with 4.1 OH per nm²", "note": "2p3/2 of Cl in ZrCl4, bonded to Zr; counted from free ZrCl4's Cl bonded to Zr; its sort is unchecked against measurements", "r²SCAN": -1.91, "HSE06": -1.93, "PBEsol": -1.92}], "agreement": {"margin": 0.1, "all methods": {"on_each_member's_sign": {"agree": 4, "disagree": 0}, "on_each_pair's_order": {"agree": 4, "disagree": 0, "too_close_to_tell": 2}}, "HSE06 against r²SCAN": {"on_each_member's_sign": {"agree": 4, "disagree": 0}, "on_each_pair's_order": {"agree": 4, "disagree": 0, "too_close_to_tell": 2}, "mean_difference": -0.015, "mean_absolute_difference_as_percent_of_the_mean_size": 0.9, "mean_absolute_difference_in_changes_between_members_as_percent_of_their_mean_size": 1.8}, "PBEsol against r²SCAN": {"on_each_member's_sign": {"agree": 4, "disagree": 0}, "on_each_pair's_order": {"agree": 4, "disagree": 0, "too_close_to_tell": 2}, "mean_difference": -0.01, "mean_absolute_difference_as_percent_of_the_mean_size": 0.9, "mean_absolute_difference_in_changes_between_members_as_percent_of_their_mean_size": 5.4}}}, {"quantity": "shift from the substrate's own line, of a surface atom that the species has changed, in eV", "methods_and_checks": ["Plane-wave PAW DFT in VASP 6.6.1, as the difference of total energies with and without a core hole, corrected on a surface for the hole's periodic images. Each functional takes the same structure, which r²SCAN+rVV10 in our DFT code relaxed, mostly from a learned potential's proposal. Each element's binding energies are tied to one measured line, so the functionals' agreement on their size shows little, and it's their changes between members that test them. The runs have a frozen core, and on our test molecules r²SCAN's 2p shifts of Al, Si, P and S were on average 6 to 7% larger than all-electron PySCF's, by up to 0.6 eV, and some metals' were off by as large a share or more. A small shift whose initial- and final-state parts nearly cancel can be off by a larger one. A member with unlike atoms of an element gives the sort that its note names. Unless the quantity names an element, that atom can be of another element from one member to the next, as the one that binds comes first. Outside metals each face has its own zero, its vacuum level, so a change of binding energy between faces includes that of their potentials, and spectra wouldn't show it as it stands. Members can differ in their site and coverage, and their own records have the known errors."], "members": [{"member": "α-quartz SiO₂(0001) with 9.7 geminal silanols per nm²", "note": "1s of surface O bonded to H and Si, and to Zr of the species; its sort is unchecked against measurements", "r²SCAN": 0.9, "HSE06": 0.94, "PBEsol": 0.81}, {"member": "α-quartz SiO₂(10-10) with 7.6 vicinal silanols per nm²", "note": "1s of surface O bonded to H and Si, and to Zr of the species; its sort is unchecked against measurements", "r²SCAN": 0.6, "HSE06": 0.65, "PBEsol": 0.55}, {"member": "α-cristobalite SiO₂(101) with 4.9 single silanols per nm²", "note": "1s of surface O bonded to H and Si, and to Zr of the species; the mean of 1 at 0.94 and 1 at 1.23 in r²SCAN; its own record has a doubt; its sort is unchecked against measurements", "r²SCAN": 1.08, "HSE06": 1.11, "PBEsol": 0.98}, {"member": "amorphous SiO₂ with 4.1 OH per nm²", "note": "1s of surface O bonded to H and Si, and to Zr of the species; its sort is unchecked against measurements", "r²SCAN": 0.75, "HSE06": 0.81, "PBEsol": 0.67}], "agreement": {"margin": 0.1, "all methods": {"on_each_member's_sign": {"agree": 4, "disagree": 0}, "on_each_pair's_order": {"agree": 6, "disagree": 0}}, "HSE06 against r²SCAN": {"on_each_member's_sign": {"agree": 4, "disagree": 0}, "on_each_pair's_order": {"agree": 6, "disagree": 0}, "mean_difference": 0.045, "mean_absolute_difference_as_percent_of_the_mean_size": 5.4, "mean_absolute_difference_in_changes_between_members_as_percent_of_their_mean_size": 6.3}, "PBEsol against r²SCAN": {"on_each_member's_sign": {"agree": 4, "disagree": 0}, "on_each_pair's_order": {"agree": 6, "disagree": 0}, "mean_difference": -0.08, "mean_absolute_difference_as_percent_of_the_mean_size": 9.6, "mean_absolute_difference_in_changes_between_members_as_percent_of_their_mean_size": 10.1}}}]}